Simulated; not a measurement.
{"material": "amorphous Be₀.₇Si₀.₃O₁.₃ on GaN", "family": "amorphous insulators on GaN and silicon carbide", "design": {"channel": "GaN", "host": "Be", "guest": "Si", "share": 0.3, "nitrogen": 0}, "what": "one periodic stack of amorphous Be₀.₇Si₀.₃O₁.₃ and GaN(0001), with two interfaces", "formula": "Be42Ga120H18N120O87Si18", "method": "Quenched from the melt with the learned potential PET-MAD, and partly relaxed in r²SCAN with the channel's inner planes held. The barriers use this stack's line-up, HSE06 edges for the channel, and dielectric-dependent PBE0 edges for the vibrating glass. The channel is two mirrored halves, whose backs are capped with hydrogen and face each other across a gap.", "check_against_measurements": {"summary": "Barriers for holes were compared with 18 photoemission values from three groups, mostly of simple oxides on GaN. A change of insulator within one group's values was 0.63 eV off, against 1.03 eV for predicting no change, but among the metal oxides alone it was hardly better than predicting no change. Barriers for electrons failed the same check (1.6 eV off, no better than no change), and oxynitrides, the interface's own dipole and the other properties are unchecked.", "properties": {"barrier for holes": {"bar": "missed, with an error in a change of 0.63 eV, where 0.5 was allowed and predicting no change gives 1.03", "least_change_taken_as_resolved": "0.65 eV"}}, "failed": {"barrier for electrons": "an error in a change of 1.63 eV, against a bar of 0.50 and 1.60 for predicting no change"}}, "known_limit": "Against 12 measured cases on GaN and SiC, ten of this method's conduction edges were within about 0.8 eV, as often high as low. MgO's was about 3 eV too low, and that of an oxide of Al and Ti 1.5 eV too high. So a change in the barrier for electrons between insulators was no better than predicting none.", "caveats": ["By our own rule, a cell is partly crystallised if its cations' strongest Bragg peak is over half a perfect crystal's. Glassy ones have 0.15 to 0.4 of it, and some lie between.", "The hybrid's gaps of these glasses can miss those of real films by about 2 eV either way. Silica's is 9.9 eV against a measured 8.9 (Afanas'ev and Stesmans, 2000), and MgO's barriers on GaN are 2.3 eV for holes and 0.1 for electrons, against a measured 1.2 and 2.8 (Supardan and colleagues, 2019)."], "quench_ps": 13.8, "partly_crystallised": false, "strongest_bragg_peak_of_the_cations": 0.122, "barriers_ev": {"electrons": 4.018, "holes": 1.384}, "r2scan_gap_at_one_k_point_ev": 1.475, "largest_force_left_ev_angstrom": 0.067, "structure_from_learned_potential": {"lattice_angstrom": [[9.567, 5.524, 0.0], [-9.567, 5.524, 0.0], [0.0, 0.0, 46.294]], "sites_fractional": [["Ga", 0.9982, 0.4968, 0.6036], ["Ga", 0.155, 0.8202, 0.6088], ["Ga", 0.0027, 0.0001, 0.6085], ["Ga", 0.17, 0.3327, 0.6054], ["Ga", 0.3293, 0.6623, 0.6057], ["Ga", 0.3289, 0.1653, 0.6048], ["Ga", 0.5012, 0.5061, 0.6073], ["Ga", 0.6668, 0.8372, 0.6048], ["Ga", 0.4983, 0.007, 0.6078], ["Ga", 0.6615, 0.3394, 0.606], ["Ga", 0.8289, 0.6646, 0.6066], ["Ga", 0.8317, 0.1687, 0.604], ["N", 0.1649, 0.664, 0.5914], ["N", 0.3247, 0.9922, 0.5938], ["N", 0.1634, 0.164, 0.5915], ["N", 0.3357, 0.5004, 0.5916], ["N", 0.4963, 0.8368, 0.5938], ["N", 0.4946, 0.3363, 0.5915], ["N", 0.6665, 0.6693, 0.592], ["N", 0.8367, 0.0031, 0.5928], ["N", 0.6651, 0.1717, 0.5923], ["N", 0.8314, 0.4992, 0.5921], ["N", 0.996, 0.8312, 0.5935], ["N", 0.0018, 0.331, 0.5916], ["Ga", 0.1669, 0.6673, 0.5497], ["Ga", 0.3317, 0.9981, 0.5509], ["Ga", 0.1659, 0.166, 0.5499], ["Ga", 0.3342, 0.5, 0.5499], ["Ga", 0.499, 0.8339, 0.5506], ["Ga", 0.4991, 0.3342, 0.5498], ["Ga", 0.6665, 0.6664, 0.55], ["Ga", 0.835, 0.0004, 0.5502], ["Ga", 0.6659, 0.1672, 0.55], ["Ga", 0.8327, 0.4998, 0.5498], ["Ga", 1.0, 0.8334, 0.5509], ["Ga", 0.0009, 0.333, 0.5495], ["N", 0.0, 0.5, 0.5361], ["N", 0.1667, 0.8333, 0.5361], ["N", 0.0, 0.0, 0.5361], ["N", 0.1667, 0.3333, 0.5361], ["N", 0.3333, 0.6667, 0.5361], ["N", 0.3333, 0.1667, 0.5361], ["N", 0.5, 0.5, 0.5361], ["N", 0.6667, 0.8333, 0.5361], ["N", 0.5, 0.0, 0.5361], ["N", 0.6667, 0.3333, 0.5361], ["N", 0.8333, 0.6667, 0.5361], ["N", 0.8333, 0.1667, 0.5361], ["Ga", 0.0, 0.5, 0.4939], ["Ga", 0.1667, 0.8333, 0.4939], ["Ga", 0.0, 0.0, 0.4939], ["Ga", 0.1667, 0.3333, 0.4939], ["Ga", 0.3333, 0.6667, 0.4939], ["Ga", 0.3333, 0.1667, 0.4939], ["Ga", 0.5, 0.5, 0.4939], ["Ga", 0.6667, 0.8333, 0.4939], ["Ga", 0.5, 0.0, 0.4939], ["Ga", 0.6667, 0.3333, 0.4939], ["Ga", 0.8333, 0.6667, 0.4939], ["Ga", 0.8333, 0.1667, 0.4939], ["N", 0.1667, 0.6667, 0.48], ["N", 0.3333, 1.0, 0.48], ["N", 0.1667, 0.1667, 0.48], ["N", 0.3333, 0.5, 0.48], ["N", 0.5, 0.8333, 0.48], ["N", 0.5, 0.3333, 0.48], ["N", 0.6667, 0.6667, 0.48], ["N", 0.8333, 1.0, 0.48], ["N", 0.6667, 0.1667, 0.48], ["N", 0.8333, 0.5, 0.48], ["N", 0.0, 0.8333, 0.48], ["N", 1.0, 0.3333, 0.48], ["Ga", 0.1667, 0.6667, 0.4378], ["Ga", 0.3333, 1.0, 0.4378], ["Ga", 0.1667, 0.1667, 0.4378], ["Ga", 0.3333, 0.5, 0.4378], ["Ga", 0.5, 0.8333, 0.4378], ["Ga", 0.5, 0.3333, 0.4378], ["Ga", 0.6667, 0.6667, 0.4378], ["Ga", 0.8333, 1.0, 0.4378], ["Ga", 0.6667, 0.1667, 0.4378], ["Ga", 0.8333, 0.5, 0.4378], ["Ga", 0.0, 0.8333, 0.4378], ["Ga", 1.0, 0.3333, 0.4378], ["N", 0.0, 0.5, 0.4239], ["N", 0.1667, 0.8333, 0.4239], ["N", 0.0, 0.0, 0.4239], ["N", 0.1667, 0.3333, 0.4239], ["N", 0.3333, 0.6667, 0.4239], ["N", 0.3333, 0.1667, 0.4239], ["N", 0.5, 0.5, 0.4239], ["N", 0.6667, 0.8333, 0.4239], ["N", 0.5, 0.0, 0.4239], ["N", 0.6667, 0.3333, 0.4239], ["N", 0.8333, 0.6667, 0.4239], ["N", 0.8333, 0.1667, 0.4239], ["Ga", 0.0, 0.5, 0.3817], ["Ga", 0.1667, 0.8333, 0.3817], ["Ga", 0.0, 0.0, 0.3817], ["Ga", 0.1667, 0.3333, 0.3817], ["Ga", 0.3333, 0.6667, 0.3817], ["Ga", 0.3333, 0.1667, 0.3817], ["Ga", 0.5, 0.5, 0.3817], ["Ga", 0.6667, 0.8333, 0.3817], ["Ga", 0.5, 0.0, 0.3817], ["Ga", 0.6667, 0.3333, 0.3817], ["Ga", 0.8333, 0.6667, 0.3817], ["Ga", 0.8333, 0.1667, 0.3817], ["N", 0.1667, 0.6667, 0.3678], ["N", 0.3333, 1.0, 0.3678], ["N", 0.1667, 0.1667, 0.3678], ["N", 0.3333, 0.5, 0.3678], ["N", 0.5, 0.8333, 0.3678], ["N", 0.5, 0.3333, 0.3678], ["N", 0.6667, 0.6667, 0.3678], ["N", 0.8333, 1.0, 0.3678], ["N", 0.6667, 0.1667, 0.3678], ["N", 0.8333, 0.5, 0.3678], ["N", 0.0, 0.8333, 0.3678], ["N", 1.0, 0.3333, 0.3678], ["H", 0.3333, 1.0, 0.3458], ["H", 0.1667, 0.1667, 0.3458], ["H", 0.3333, 0.5, 0.3458], ["H", 0.5, 0.8333, 0.3458], ["H", 0.6667, 0.6667, 0.3458], ["H", 0.6667, 0.1667, 0.3458], ["H", 0.8333, 0.5, 0.3458], ["H", 0.0, 0.8333, 0.3458], ["H", 1.0, 0.3333, 0.3458], ["Ga", 0.0053, 0.5047, 0.002], ["Ga", 0.1718, 0.8337, 0.9997], ["Ga", 0.0028, 0.0007, 0.0005], ["Ga", 0.1705, 0.3298, 0.9992], ["Ga", 0.3322, 0.6667, 0.0005], ["Ga", 0.3324, 0.1604, 0.0016], ["Ga", 0.5063, 0.5015, 0.9996], ["Ga", 0.6626, 0.8317, 0.0018], ["Ga", 0.5039, 0.9989, 0.0009], ["Ga", 0.6739, 0.3382, 0.0022], ["Ga", 0.8362, 0.677, 0.9997], ["Ga", 0.8375, 0.1735, 0.0015], ["N", 0.1696, 0.6688, 0.0148], ["N", 0.3376, 0.9985, 0.0145], ["N", 0.1678, 0.1644, 0.0151], ["N", 0.3372, 0.5003, 0.012], ["N", 0.4987, 0.8313, 0.0154], ["N", 0.5001, 0.3311, 0.0127], ["N", 0.6675, 0.6687, 0.0152], ["N", 0.8334, 0.0007, 0.0123], ["N", 0.6669, 0.1679, 0.0148], ["N", 0.8379, 0.5096, 0.0145], ["N", 0.0063, 0.8365, 0.0136], ["N", 0.0093, 0.3377, 0.0147], ["Ga", 0.1673, 0.6673, 0.0565], ["Ga", 0.3339, 0.9994, 0.0564], ["Ga", 0.1666, 0.1665, 0.0566], ["Ga", 0.3338, 0.5, 0.0554], ["Ga", 0.4997, 0.8329, 0.0568], ["Ga", 0.4997, 0.3332, 0.056], ["Ga", 0.667, 0.6667, 0.0567], ["Ga", 0.8335, 0.0, 0.0559], ["Ga", 0.6662, 0.1663, 0.0566], ["Ga", 0.8343, 0.502, 0.0564], ["Ga", 0.0011, 0.8335, 0.056], ["Ga", 0.002, 0.3341, 0.0564], ["N", 0.0, 0.5, 0.0699], ["N", 0.1667, 0.8333, 0.0699], ["N", 0.0, 0.0, 0.0699], ["N", 0.1667, 0.3333, 0.0699], ["N", 0.3333, 0.6667, 0.0699], ["N", 0.3333, 0.1667, 0.0699], ["N", 0.5, 0.5, 0.0699], ["N", 0.6667, 0.8333, 0.0699], ["N", 0.5, 0.0, 0.0699], ["N", 0.6667, 0.3333, 0.0699], ["N", 0.8333, 0.6667, 0.0699], ["N", 0.8333, 0.1667, 0.0699], ["Ga", 0.0, 0.5, 0.1122], ["Ga", 0.1667, 0.8333, 0.1122], ["Ga", 0.0, 0.0, 0.1122], ["Ga", 0.1667, 0.3333, 0.1122], ["Ga", 0.3333, 0.6667, 0.1122], ["Ga", 0.3333, 0.1667, 0.1122], ["Ga", 0.5, 0.5, 0.1122], ["Ga", 0.6667, 0.8333, 0.1122], ["Ga", 0.5, 0.0, 0.1122], ["Ga", 0.6667, 0.3333, 0.1122], ["Ga", 0.8333, 0.6667, 0.1122], ["Ga", 0.8333, 0.1667, 0.1122], ["N", 0.1667, 0.6667, 0.126], ["N", 0.3333, 1.0, 0.126], ["N", 0.1667, 0.1667, 0.126], ["N", 0.3333, 0.5, 0.126], ["N", 0.5, 0.8333, 0.126], ["N", 0.5, 0.3333, 0.126], ["N", 0.6667, 0.6667, 0.126], ["N", 0.8333, 1.0, 0.126], ["N", 0.6667, 0.1667, 0.126], ["N", 0.8333, 0.5, 0.126], ["N", 0.0, 0.8333, 0.126], ["N", 1.0, 0.3333, 0.126], ["Ga", 0.1667, 0.6667, 0.1683], ["Ga", 0.3333, 1.0, 0.1683], ["Ga", 0.1667, 0.1667, 0.1683], ["Ga", 0.3333, 0.5, 0.1683], ["Ga", 0.5, 0.8333, 0.1683], ["Ga", 0.5, 0.3333, 0.1683], ["Ga", 0.6667, 0.6667, 0.1683], ["Ga", 0.8333, 1.0, 0.1683], ["Ga", 0.6667, 0.1667, 0.1683], ["Ga", 0.8333, 0.5, 0.1683], ["Ga", 0.0, 0.8333, 0.1683], ["Ga", 1.0, 0.3333, 0.1683], ["N", 0.0, 0.5, 0.1821], ["N", 0.1667, 0.8333, 0.1821], ["N", 0.0, 0.0, 0.1821], ["N", 0.1667, 0.3333, 0.1821], ["N", 0.3333, 0.6667, 0.1821], ["N", 0.3333, 0.1667, 0.1821], ["N", 0.5, 0.5, 0.1821], ["N", 0.6667, 0.8333, 0.1821], ["N", 0.5, 0.0, 0.1821], ["N", 0.6667, 0.3333, 0.1821], ["N", 0.8333, 0.6667, 0.1821], ["N", 0.8333, 0.1667, 0.1821], ["Ga", 0.0, 0.5, 0.2244], ["Ga", 0.1667, 0.8333, 0.2244], ["Ga", 0.0, 0.0, 0.2244], ["Ga", 0.1667, 0.3333, 0.2244], ["Ga", 0.3333, 0.6667, 0.2244], ["Ga", 0.3333, 0.1667, 0.2244], ["Ga", 0.5, 0.5, 0.2244], ["Ga", 0.6667, 0.8333, 0.2244], ["Ga", 0.5, 0.0, 0.2244], ["Ga", 0.6667, 0.3333, 0.2244], ["Ga", 0.8333, 0.6667, 0.2244], ["Ga", 0.8333, 0.1667, 0.2244], ["N", 0.1667, 0.6667, 0.2382], ["N", 0.3333, 1.0, 0.2382], ["N", 0.1667, 0.1667, 0.2382], ["N", 0.3333, 0.5, 0.2382], ["N", 0.5, 0.8333, 0.2382], ["N", 0.5, 0.3333, 0.2382], ["N", 0.6667, 0.6667, 0.2382], ["N", 0.8333, 1.0, 0.2382], ["N", 0.6667, 0.1667, 0.2382], ["N", 0.8333, 0.5, 0.2382], ["N", 0.0, 0.8333, 0.2382], ["N", 1.0, 0.3333, 0.2382], ["H", 0.3333, 1.0, 0.2603], ["H", 0.1667, 0.1667, 0.2603], ["H", 0.3333, 0.5, 0.2603], ["H", 0.5, 0.8333, 0.2603], ["H", 0.6667, 0.6667, 0.2603], ["H", 0.6667, 0.1667, 0.2603], ["H", 0.8333, 0.5, 0.2603], ["H", 0.0, 0.8333, 0.2603], ["H", 1.0, 0.3333, 0.2603], ["O", 0.0505, 0.0205, 0.6471], ["Be", 0.6142, 0.7173, 0.6612], ["Be", 0.4303, 0.414, 0.7514], ["O", 0.8117, 0.3912, 0.8257], ["Be", 0.3036, 0.4895, 0.6595], ["Si", 0.9085, 0.3784, 0.7482], ["O", 0.8748, 0.2827, 0.8692], ["O", 0.4728, 0.8237, 0.9137], ["Si", 0.823, 0.2523, 0.8365], ["O", 0.6111, 0.3522, 0.6444], ["O", 0.1569, 0.7731, 0.8553], ["O", 0.9208, 0.0303, 0.8646], ["O", 0.8488, 0.2086, 0.7523], ["O", 0.8387, 0.8739, 0.9144], ["Be", 0.0285, 0.023, 0.8445], ["Si", 0.7134, 0.911, 0.7045], ["O", 0.3104, 0.9875, 0.9117], ["O", 0.183, 0.8009, 0.7231], ["Be", 0.0028, 0.2085, 0.7547], ["Si", 0.1767, 0.153, 0.9475], ["O", 0.6762, 0.858, 0.6443], ["O", 0.2037, 0.7234, 0.9099], ["Be", 0.6959, 0.8033, 0.7621], ["O", 0.8233, 0.7507, 0.9633], ["O", 0.6145, 0.1716, 0.8952], ["O", 0.0132, 0.9026, 0.707], ["Si", 0.4329, 0.0107, 0.7873], ["Si", 0.2781, 0.7584, 0.7042], ["Be", 0.3064, 0.8294, 0.8406], ["O", 0.7252, 0.6814, 0.7422], ["Be", 0.5044, 0.9735, 0.6719], ["O", 0.2978, 0.699, 0.8213], ["O", 0.2911, 0.1107, 0.9618], ["O", 0.6021, 0.7847, 0.9613], ["O", 0.2594, 0.4434, 0.6914], ["O", 0.4267, 0.8846, 0.8674], ["Si", 0.8588, 0.3673, 0.9513], ["Be", 0.6459, 0.5026, 0.6584], ["Be", 0.9506, 0.6775, 0.6611], ["Be", 0.5003, 0.796, 0.8796], ["O", 0.4604, 0.5462, 0.7333], ["O", 0.6713, 0.116, 0.8362], ["Be", 0.8218, 0.7808, 0.8183], ["O", 0.1708, 0.5494, 0.8679], ["Be", 0.282, 0.9754, 0.9448], ["O", 0.3391, 0.1669, 0.6451], ["O", 0.9999, 0.5108, 0.9619], ["Be", 0.6145, 0.5213, 0.8066], ["O", 0.9677, 0.4639, 0.7783], ["O", 0.6772, 0.4136, 0.8738], ["O", 0.3266, 0.2667, 0.7401], ["O", 0.1104, 0.3152, 0.7776], ["O", 0.1109, 0.1461, 0.8217], ["Be", 0.194, 0.7061, 0.9425], ["O", 0.9965, 0.4627, 0.6436], ["Be", 0.1957, 0.2146, 0.7206], ["Be", 0.5963, 0.7, 0.8506], ["O", 0.5331, 0.5596, 0.6484], ["O", 0.543, 0.7484, 0.7712], ["O", 0.827, 0.1732, 0.6456], ["O", 0.1493, 0.9996, 0.8666], ["O", 0.5013, 0.4349, 0.7802], ["O", 0.3597, 0.87, 0.6798], ["Be", 0.1997, 0.1526, 0.6562], ["Be", 0.2959, 0.7218, 0.7889], ["O", 0.8569, 0.9967, 0.6854], ["Si", 0.4228, 0.6577, 0.7486], ["Be", 0.4904, 0.1981, 0.6499], ["Be", 0.0804, 0.8544, 0.8512], ["O", 0.7964, 0.3577, 0.6814], ["O", 0.3272, 0.6928, 0.9601], ["O", 0.6386, 0.7423, 0.6953], ["O", 0.024, 0.0173, 0.9591], ["Be", 0.1503, 0.6185, 0.6558], ["Si", 0.2642, 0.0825, 0.8907], ["O", 0.5029, 0.9661, 0.9618], ["O", 0.5224, 0.0738, 0.6461], ["O", 0.657, 0.8306, 0.873], ["O", 0.4376, 0.642, 0.8585], ["Si", 0.8066, 0.9535, 0.8885], ["O", 0.5765, 0.5256, 0.9619], ["Si", 0.2799, 0.5706, 0.8437], ["Be", 0.5251, 0.0156, 0.8456], ["Be", 0.6192, 0.6106, 0.7162], ["O", 0.2278, 0.4264, 0.8259], ["Si", 0.5607, 0.2868, 0.892], ["O", 0.8211, 0.8203, 0.7844], ["O", 0.2853, 0.6097, 0.6438], ["Be", 0.1321, 0.4619, 0.767], ["O", 0.5731, 0.3765, 0.8221], ["Si", 0.9031, 0.3241, 0.6637], ["O", 0.7186, 0.3794, 0.9626], ["Si", 0.8402, 0.7002, 0.7666], ["O", 0.1933, 0.1448, 0.9135], ["O", 0.7737, 0.067, 0.9052], ["O", 0.209, 0.3298, 0.6443], ["O", 0.0646, 0.4303, 0.7345], ["O", 0.7236, 0.9392, 0.7392], ["Be", 0.1334, 0.4616, 0.702], ["O", 0.5755, 0.0425, 0.7717], ["O", 0.4109, 0.977, 0.8219], ["O", 0.196, 0.2945, 0.9613], ["O", 0.5303, 0.3334, 0.9225], ["O", 0.8447, 0.2272, 0.9648], ["Be", 0.6095, 0.4163, 0.9471], ["O", 0.6385, 0.9864, 0.6867], ["Be", 0.006, 0.003, 0.6827], ["O", 0.393, 0.7419, 0.7235], ["O", 0.9305, 0.6336, 0.6946], ["O", 0.0105, 0.315, 0.6854], ["Be", 0.0612, 0.9923, 0.7349], ["O", 0.9619, 0.8514, 0.8337], ["Be", 0.0234, 0.7699, 0.7161], ["O", 0.0505, 0.1277, 0.7371], ["O", 0.2777, 0.5971, 0.7689], ["Be", 0.6873, 0.3985, 0.8422], ["O", 0.2972, 0.8577, 0.776], ["Be", 0.3482, 0.8639, 0.8998], ["O", 0.6576, 0.4982, 0.6955], ["O", 0.989, 0.7439, 0.7524], ["Be", 0.9029, 0.8825, 0.9427], ["O", 0.0947, 0.7287, 0.6452], ["O", 0.9423, 0.2492, 0.8178], ["Be", 0.3034, 0.1409, 0.7587], ["Be", 0.4874, 0.3049, 0.7959], ["O", 0.8544, 0.3487, 0.9176], ["O", 0.1613, 0.6088, 0.6898], ["Be", 0.1516, 0.6663, 0.8789], ["O", 0.8037, 0.4237, 0.7335], ["Be", 0.1454, 0.3005, 0.6774], ["O", 0.1804, 0.9988, 0.7536], ["O", 0.8069, 0.6312, 0.6464], ["Si", 0.7776, 0.2109, 0.8968], ["Si", 0.4823, 0.8213, 0.9479], ["Be", 0.1731, 0.8543, 0.7544], ["O", 0.414, 0.1504, 0.782], ["Si", 0.1008, 0.2784, 0.8131], ["Be", 0.7601, 0.0142, 0.6611], ["O", 0.7957, 0.5734, 0.79], ["O", 0.1896, 0.8318, 0.9599], ["Si", 0.7944, 0.4798, 0.7012], ["O", 0.1575, 0.1692, 0.6882], ["Be", 0.7021, 0.0608, 0.7554], ["Be", 0.666, 0.6838, 0.9549], ["O", 0.4076, 0.1999, 0.8762], ["O", 0.6684, 0.6619, 0.8272], ["Be", 0.8655, 0.4847, 0.7985]]}, "structure_after_r2scan": {"lattice_angstrom": [[9.567, 5.524, 0.0], [-9.567, 5.524, 0.0], [0.0, 0.0, 46.294]], "sites_fractional": [["Ga", 0.9975, 0.4955, 0.6037], ["Ga", 0.1549, 0.8194, 0.6087], ["Ga", 0.0033, 0.9986, 0.6083], ["Ga", 0.1695, 0.3333, 0.605], ["Ga", 0.3292, 0.6622, 0.6055], ["Ga", 0.3294, 0.1656, 0.6048], ["Ga", 0.5017, 0.5064, 0.6073], ["Ga", 0.667, 0.8364, 0.6045], ["Ga", 0.4982, 0.0059, 0.6076], ["Ga", 0.6617, 0.3384, 0.6058], ["Ga", 0.8292, 0.6638, 0.6064], ["Ga", 0.8318, 0.1681, 0.6039], ["N", 0.164, 0.6628, 0.5912], ["N", 0.3247, 0.992, 0.5937], ["N", 0.1637, 0.1638, 0.5917], ["N", 0.3366, 0.5011, 0.5914], ["N", 0.4965, 0.8364, 0.5935], ["N", 0.4946, 0.3362, 0.5915], ["N", 0.6672, 0.6693, 0.5917], ["N", 0.8375, 0.0028, 0.5927], ["N", 0.6649, 0.1708, 0.5921], ["N", 0.8313, 0.4985, 0.5919], ["N", 0.9964, 0.8302, 0.5932], ["N", 0.0009, 0.3304, 0.5911], ["Ga", 0.1668, 0.667, 0.5498], ["Ga", 0.3315, 0.9978, 0.551], ["Ga", 0.166, 0.1659, 0.55], ["Ga", 0.3346, 0.5002, 0.5499], ["Ga", 0.4989, 0.834, 0.5506], ["Ga", 0.499, 0.3343, 0.5499], ["Ga", 0.6666, 0.6663, 0.55], ["Ga", 0.8351, 0.0004, 0.5503], ["Ga", 0.6659, 0.1674, 0.55], ["Ga", 0.8327, 0.4998, 0.5499], ["Ga", 0.9999, 0.8331, 0.5509], ["Ga", 0.0007, 0.333, 0.5494], ["N", 0.0, 0.5, 0.5361], ["N", 0.1667, 0.8333, 0.5361], ["N", 0.0, 0.0, 0.5361], ["N", 0.1667, 0.3333, 0.5361], ["N", 0.3333, 0.6667, 0.5361], ["N", 0.3333, 0.1667, 0.5361], ["N", 0.5, 0.5, 0.5361], ["N", 0.6667, 0.8333, 0.5361], ["N", 0.5, 0.0, 0.5361], ["N", 0.6667, 0.3333, 0.5361], ["N", 0.8333, 0.6667, 0.5361], ["N", 0.8333, 0.1667, 0.5361], ["Ga", 0.0, 0.5, 0.4939], ["Ga", 0.1667, 0.8333, 0.4939], ["Ga", 0.0, 0.0, 0.4939], ["Ga", 0.1667, 0.3333, 0.4939], ["Ga", 0.3333, 0.6667, 0.4939], ["Ga", 0.3333, 0.1667, 0.4939], ["Ga", 0.5, 0.5, 0.4939], ["Ga", 0.6667, 0.8333, 0.4939], ["Ga", 0.5, 0.0, 0.4939], ["Ga", 0.6667, 0.3333, 0.4939], ["Ga", 0.8333, 0.6667, 0.4939], ["Ga", 0.8333, 0.1667, 0.4939], ["N", 0.1667, 0.6667, 0.48], ["N", 0.3333, 1.0, 0.48], ["N", 0.1667, 0.1667, 0.48], ["N", 0.3333, 0.5, 0.48], ["N", 0.5, 0.8333, 0.48], ["N", 0.5, 0.3333, 0.48], ["N", 0.6667, 0.6667, 0.48], ["N", 0.8333, 1.0, 0.48], ["N", 0.6667, 0.1667, 0.48], ["N", 0.8333, 0.5, 0.48], ["N", 0.0, 0.8333, 0.48], ["N", 1.0, 0.3333, 0.48], ["Ga", 0.1667, 0.6667, 0.4378], ["Ga", 0.3333, 1.0, 0.4378], ["Ga", 0.1667, 0.1667, 0.4378], ["Ga", 0.3333, 0.5, 0.4378], ["Ga", 0.5, 0.8333, 0.4378], ["Ga", 0.5, 0.3333, 0.4378], ["Ga", 0.6667, 0.6667, 0.4378], ["Ga", 0.8333, 1.0, 0.4378], ["Ga", 0.6667, 0.1667, 0.4378], ["Ga", 0.8333, 0.5, 0.4378], ["Ga", 0.0, 0.8333, 0.4378], ["Ga", 1.0, 0.3333, 0.4378], ["N", 0.0, 0.5, 0.4239], ["N", 0.1667, 0.8333, 0.4239], ["N", 0.0, 0.0, 0.4239], ["N", 0.1667, 0.3333, 0.4239], ["N", 0.3333, 0.6667, 0.4239], ["N", 0.3333, 0.1667, 0.4239], ["N", 0.5, 0.5, 0.4239], ["N", 0.6667, 0.8333, 0.4239], ["N", 0.5, 0.0, 0.4239], ["N", 0.6667, 0.3333, 0.4239], ["N", 0.8333, 0.6667, 0.4239], ["N", 0.8333, 0.1667, 0.4239], ["Ga", 0.0, 0.5, 0.3817], ["Ga", 0.1667, 0.8333, 0.3817], ["Ga", 0.0, 0.0, 0.3817], ["Ga", 0.1667, 0.3333, 0.3817], ["Ga", 0.3333, 0.6667, 0.3817], ["Ga", 0.3333, 0.1667, 0.3817], ["Ga", 0.5, 0.5, 0.3817], ["Ga", 0.6667, 0.8333, 0.3817], ["Ga", 0.5, 0.0, 0.3817], ["Ga", 0.6667, 0.3333, 0.3817], ["Ga", 0.8333, 0.6667, 0.3817], ["Ga", 0.8333, 0.1667, 0.3817], ["N", 0.1667, 0.6667, 0.3678], ["N", 0.3333, 1.0, 0.3678], ["N", 0.1667, 0.1667, 0.3678], ["N", 0.3333, 0.5, 0.3678], ["N", 0.5, 0.8333, 0.3678], ["N", 0.5, 0.3333, 0.3678], ["N", 0.6667, 0.6667, 0.3678], ["N", 0.8333, 1.0, 0.3678], ["N", 0.6667, 0.1667, 0.3678], ["N", 0.8333, 0.5, 0.3678], ["N", 0.0, 0.8333, 0.3678], ["N", 1.0, 0.3333, 0.3678], ["H", 0.3333, 1.0, 0.3458], ["H", 0.1667, 0.1667, 0.3458], ["H", 0.3333, 0.5, 0.3458], ["H", 0.5, 0.8333, 0.3458], ["H", 0.6667, 0.6667, 0.3458], ["H", 0.6667, 0.1667, 0.3458], ["H", 0.8333, 0.5, 0.3458], ["H", 0.0, 0.8333, 0.3458], ["H", 1.0, 0.3333, 0.3458], ["Ga", 0.0025, 0.5028, 0.0013], ["Ga", 0.171, 0.8332, 0.9991], ["Ga", 0.0014, 0.0002, 0.0], ["Ga", 0.1693, 0.3297, 0.999], ["Ga", 0.3314, 0.6668, 0.9999], ["Ga", 0.3304, 0.1596, 0.0012], ["Ga", 0.5057, 0.5011, 0.9992], ["Ga", 0.6613, 0.8307, 0.0014], ["Ga", 0.5039, 0.9988, 0.0003], ["Ga", 0.672, 0.3371, 0.002], ["Ga", 0.8354, 0.6764, 0.9992], ["Ga", 0.8362, 0.1722, 0.0012], ["N", 0.1681, 0.6676, 0.0143], ["N", 0.3371, 0.9981, 0.014], ["N", 0.1666, 0.1639, 0.0149], ["N", 0.3365, 0.5004, 0.0118], ["N", 0.4978, 0.8308, 0.0152], ["N", 0.4986, 0.3303, 0.0127], ["N", 0.667, 0.6684, 0.015], ["N", 0.8323, 0.9997, 0.0123], ["N", 0.6662, 0.1675, 0.0148], ["N", 0.8363, 0.5088, 0.0144], ["N", 0.0059, 0.8366, 0.0133], ["N", 0.008, 0.3369, 0.0145], ["Ga", 0.167, 0.6671, 0.0562], ["Ga", 0.3338, 0.9993, 0.056], ["Ga", 0.1664, 0.1665, 0.0564], ["Ga", 0.3337, 0.5001, 0.0551], ["Ga", 0.4994, 0.8329, 0.0566], ["Ga", 0.4995, 0.333, 0.0558], ["Ga", 0.6669, 0.6667, 0.0564], ["Ga", 0.8333, 0.9999, 0.0557], ["Ga", 0.666, 0.1662, 0.0565], ["Ga", 0.8342, 0.5022, 0.0563], ["Ga", 0.001, 0.8335, 0.0557], ["Ga", 0.0019, 0.3342, 0.0562], ["N", 0.0, 0.5, 0.0699], ["N", 0.1667, 0.8333, 0.0699], ["N", 0.0, 0.0, 0.0699], ["N", 0.1667, 0.3333, 0.0699], ["N", 0.3333, 0.6667, 0.0699], ["N", 0.3333, 0.1667, 0.0699], ["N", 0.5, 0.5, 0.0699], ["N", 0.6667, 0.8333, 0.0699], ["N", 0.5, 0.0, 0.0699], ["N", 0.6667, 0.3333, 0.0699], ["N", 0.8333, 0.6667, 0.0699], ["N", 0.8333, 0.1667, 0.0699], ["Ga", 0.0, 0.5, 0.1122], ["Ga", 0.1667, 0.8333, 0.1122], ["Ga", 0.0, 0.0, 0.1122], ["Ga", 0.1667, 0.3333, 0.1122], ["Ga", 0.3333, 0.6667, 0.1122], ["Ga", 0.3333, 0.1667, 0.1122], ["Ga", 0.5, 0.5, 0.1122], ["Ga", 0.6667, 0.8333, 0.1122], ["Ga", 0.5, 0.0, 0.1122], ["Ga", 0.6667, 0.3333, 0.1122], ["Ga", 0.8333, 0.6667, 0.1122], ["Ga", 0.8333, 0.1667, 0.1122], ["N", 0.1667, 0.6667, 0.126], ["N", 0.3333, 1.0, 0.126], ["N", 0.1667, 0.1667, 0.126], ["N", 0.3333, 0.5, 0.126], ["N", 0.5, 0.8333, 0.126], ["N", 0.5, 0.3333, 0.126], ["N", 0.6667, 0.6667, 0.126], ["N", 0.8333, 1.0, 0.126], ["N", 0.6667, 0.1667, 0.126], ["N", 0.8333, 0.5, 0.126], ["N", 0.0, 0.8333, 0.126], ["N", 1.0, 0.3333, 0.126], ["Ga", 0.1667, 0.6667, 0.1683], ["Ga", 0.3333, 1.0, 0.1683], ["Ga", 0.1667, 0.1667, 0.1683], ["Ga", 0.3333, 0.5, 0.1683], ["Ga", 0.5, 0.8333, 0.1683], ["Ga", 0.5, 0.3333, 0.1683], ["Ga", 0.6667, 0.6667, 0.1683], ["Ga", 0.8333, 1.0, 0.1683], ["Ga", 0.6667, 0.1667, 0.1683], ["Ga", 0.8333, 0.5, 0.1683], ["Ga", 0.0, 0.8333, 0.1683], ["Ga", 1.0, 0.3333, 0.1683], ["N", 0.0, 0.5, 0.1821], ["N", 0.1667, 0.8333, 0.1821], ["N", 0.0, 0.0, 0.1821], ["N", 0.1667, 0.3333, 0.1821], ["N", 0.3333, 0.6667, 0.1821], ["N", 0.3333, 0.1667, 0.1821], ["N", 0.5, 0.5, 0.1821], ["N", 0.6667, 0.8333, 0.1821], ["N", 0.5, 0.0, 0.1821], ["N", 0.6667, 0.3333, 0.1821], ["N", 0.8333, 0.6667, 0.1821], ["N", 0.8333, 0.1667, 0.1821], ["Ga", 0.0, 0.5, 0.2244], ["Ga", 0.1667, 0.8333, 0.2244], ["Ga", 0.0, 0.0, 0.2244], ["Ga", 0.1667, 0.3333, 0.2244], ["Ga", 0.3333, 0.6667, 0.2244], ["Ga", 0.3333, 0.1667, 0.2244], ["Ga", 0.5, 0.5, 0.2244], ["Ga", 0.6667, 0.8333, 0.2244], ["Ga", 0.5, 0.0, 0.2244], ["Ga", 0.6667, 0.3333, 0.2244], ["Ga", 0.8333, 0.6667, 0.2244], ["Ga", 0.8333, 0.1667, 0.2244], ["N", 0.1667, 0.6667, 0.2382], ["N", 0.3333, 1.0, 0.2382], ["N", 0.1667, 0.1667, 0.2382], ["N", 0.3333, 0.5, 0.2382], ["N", 0.5, 0.8333, 0.2382], ["N", 0.5, 0.3333, 0.2382], ["N", 0.6667, 0.6667, 0.2382], ["N", 0.8333, 1.0, 0.2382], ["N", 0.6667, 0.1667, 0.2382], ["N", 0.8333, 0.5, 0.2382], ["N", 0.0, 0.8333, 0.2382], ["N", 1.0, 0.3333, 0.2382], ["H", 0.3333, 1.0, 0.2603], ["H", 0.1667, 0.1667, 0.2603], ["H", 0.3333, 0.5, 0.2603], ["H", 0.5, 0.8333, 0.2603], ["H", 0.6667, 0.6667, 0.2603], ["H", 0.6667, 0.1667, 0.2603], ["H", 0.8333, 0.5, 0.2603], ["H", 0.0, 0.8333, 0.2603], ["H", 1.0, 0.3333, 0.2603], ["O", 0.0498, 0.0054, 0.647], ["Be", 0.6159, 0.7167, 0.6608], ["Be", 0.4278, 0.4094, 0.7504], ["O", 0.8067, 0.3834, 0.825], ["Be", 0.2914, 0.4898, 0.6593], ["Si", 0.9075, 0.3747, 0.7482], ["O", 0.8675, 0.2766, 0.8689], ["O", 0.4716, 0.8221, 0.9131], ["Si", 0.8187, 0.2458, 0.8359], ["O", 0.6113, 0.3503, 0.644], ["O", 0.1528, 0.7709, 0.8544], ["O", 0.9167, 0.0281, 0.8647], ["O", 0.8467, 0.2045, 0.7519], ["O", 0.8322, 0.8702, 0.9143], ["Be", 0.0222, 0.0182, 0.8443], ["Si", 0.7127, 0.9089, 0.7042], ["O", 0.3078, 0.9888, 0.9112], ["O", 0.1825, 0.8005, 0.7223], ["Be", 0.0009, 0.2041, 0.7543], ["Si", 0.1721, 0.153, 0.947], ["O", 0.6754, 0.8579, 0.6438], ["O", 0.2036, 0.725, 0.909], ["Be", 0.6957, 0.7981, 0.7616], ["O", 0.8221, 0.7478, 0.9628], ["O", 0.6059, 0.1665, 0.8943], ["O", 0.0086, 0.898, 0.7069], ["Si", 0.4296, 0.0062, 0.7864], ["Si", 0.2771, 0.7552, 0.704], ["Be", 0.3011, 0.8251, 0.8397], ["O", 0.7257, 0.6771, 0.7416], ["Be", 0.5036, 0.9706, 0.6718], ["O", 0.2923, 0.6941, 0.8206], ["O", 0.2867, 0.1107, 0.9614], ["O", 0.6013, 0.7827, 0.9609], ["O", 0.2567, 0.4385, 0.6912], ["O", 0.4231, 0.8808, 0.8666], ["Si", 0.8509, 0.3593, 0.951], ["Be", 0.6475, 0.502, 0.658], ["Be", 0.951, 0.6767, 0.661], ["Be", 0.4964, 0.7912, 0.8788], ["O", 0.4592, 0.5424, 0.7324], ["O", 0.6681, 0.108, 0.8354], ["Be", 0.8172, 0.776, 0.8178], ["O", 0.1653, 0.547, 0.8673], ["Be", 0.2768, 0.9767, 0.944], ["O", 0.3401, 0.1624, 0.6451], ["O", 0.991, 0.5027, 0.9617], ["Be", 0.6081, 0.515, 0.806], ["O", 0.9668, 0.4602, 0.7783], ["O", 0.6734, 0.4092, 0.8729], ["O", 0.3256, 0.262, 0.7388], ["O", 0.1085, 0.3095, 0.7774], ["O", 0.1063, 0.1398, 0.8214], ["Be", 0.1994, 0.7119, 0.9415], ["O", 0.9944, 0.4602, 0.6433], ["Be", 0.1948, 0.2122, 0.7196], ["Be", 0.5916, 0.6952, 0.8499], ["O", 0.5409, 0.5619, 0.6475], ["O", 0.5431, 0.7449, 0.7704], ["O", 0.8258, 0.1712, 0.6452], ["O", 0.1441, 0.9965, 0.8666], ["O", 0.4967, 0.4299, 0.7794], ["O", 0.3588, 0.8659, 0.6793], ["Be", 0.1979, 0.1219, 0.6582], ["Be", 0.2917, 0.7165, 0.7882], ["O", 0.8552, 0.9944, 0.6847], ["Si", 0.4219, 0.6535, 0.7482], ["Be", 0.4933, 0.1968, 0.6502], ["Be", 0.0753, 0.8515, 0.8509], ["O", 0.7957, 0.3548, 0.6811], ["O", 0.3273, 0.6943, 0.9595], ["O", 0.6392, 0.7408, 0.6948], ["O", 0.02, 0.0163, 0.9587], ["Be", 0.1502, 0.6209, 0.6559], ["Si", 0.2598, 0.0824, 0.8901], ["O", 0.5059, 0.966, 0.9614], ["O", 0.5226, 0.0711, 0.646], ["O", 0.6532, 0.8266, 0.8722], ["O", 0.4331, 0.6389, 0.8579], ["Si", 0.8007, 0.9493, 0.8881], ["O", 0.5747, 0.5234, 0.9615], ["Si", 0.275, 0.5665, 0.8433], ["Be", 0.5213, 0.0087, 0.8445], ["Be", 0.6192, 0.608, 0.7157], ["O", 0.2235, 0.4219, 0.8258], ["Si", 0.5556, 0.2847, 0.8912], ["O", 0.821, 0.8154, 0.7838], ["O", 0.2856, 0.6152, 0.6437], ["Be", 0.1323, 0.4567, 0.7667], ["O", 0.5689, 0.3697, 0.8212], ["Si", 0.9029, 0.3217, 0.6636], ["O", 0.7109, 0.3718, 0.9624], ["Si", 0.8392, 0.6942, 0.7662], ["O", 0.1894, 0.1449, 0.9131], ["O", 0.765, 0.0613, 0.9047], ["O", 0.2053, 0.3405, 0.6434], ["O", 0.0629, 0.4257, 0.7343], ["O", 0.7239, 0.9364, 0.7388], ["Be", 0.1311, 0.4564, 0.7019], ["O", 0.5719, 0.037, 0.7707], ["O", 0.407, 0.9723, 0.821], ["O", 0.1906, 0.2936, 0.961], ["O", 0.5277, 0.333, 0.9217], ["O", 0.8389, 0.2196, 0.9643], ["Be", 0.6048, 0.412, 0.9467], ["O", 0.6377, 0.9846, 0.6866], ["Be", 0.9993, 0.9953, 0.6828], ["O", 0.3916, 0.7379, 0.7231], ["O", 0.9303, 0.6303, 0.6942], ["O", 0.0093, 0.3095, 0.6849], ["Be", 0.0576, 0.9896, 0.7346], ["O", 0.9558, 0.8473, 0.8337], ["Be", 0.0211, 0.766, 0.7159], ["O", 0.049, 0.1262, 0.7358], ["O", 0.2768, 0.5927, 0.7683], ["Be", 0.6828, 0.3919, 0.8412], ["O", 0.2942, 0.8529, 0.775], ["Be", 0.3472, 0.8648, 0.8988], ["O", 0.6576, 0.4955, 0.695], ["O", 0.9878, 0.737, 0.752], ["Be", 0.8997, 0.8802, 0.9423], ["O", 0.0947, 0.7284, 0.645], ["O", 0.9391, 0.2438, 0.8174], ["Be", 0.3, 0.1367, 0.758], ["Be", 0.4836, 0.2999, 0.7949], ["O", 0.8442, 0.3415, 0.9173], ["O", 0.1598, 0.6052, 0.6897], ["Be", 0.1478, 0.6652, 0.8782], ["O", 0.8036, 0.4204, 0.7332], ["Be", 0.1465, 0.2961, 0.6759], ["O", 0.176, 0.9947, 0.7532], ["O", 0.8089, 0.6299, 0.646], ["Si", 0.7688, 0.2049, 0.8962], ["Si", 0.4837, 0.8216, 0.9472], ["Be", 0.1706, 0.8507, 0.7538], ["O", 0.4113, 0.146, 0.7808], ["Si", 0.0978, 0.2732, 0.8129], ["Be", 0.7578, 0.0131, 0.6608], ["O", 0.7934, 0.567, 0.7895], ["O", 0.1899, 0.8328, 0.9594], ["Si", 0.794, 0.4768, 0.701], ["O", 0.1573, 0.1636, 0.6871], ["Be", 0.7007, 0.057, 0.7551], ["Be", 0.665, 0.6817, 0.9544], ["O", 0.4019, 0.2005, 0.8754], ["O", 0.6628, 0.6566, 0.8263], ["Be", 0.8633, 0.4791, 0.7982]]}, "definitions": "The barrier for holes is the channel's valence edge less the insulator's, and that for electrons is the insulator's conduction edge less the channel's. By our own rule, the glass's valence edge passes over one filled level for every 20 anions, which in oxides usually puts it 0.2 to 0.7 eV under the highest, and with nitrogen can put it further. Its conduction edge passes over up to as many empty levels that are spread over fewer than ten atoms.", "run_times": ["r²SCAN and HSE06 on the channel's crystal (4 atoms): 11 s on 16 vCPUs (Intel Xeon).", "melt, quench and vibrations of the glass with PET-MAD, 6 runs (138 atoms): 3,272 to 3,628 s each on 4 vCPUs (AMD EPYC).", "r²SCAN relaxation of the glass in the DFT code, 6 runs (138 atoms): 117 to 315 s each on 16 vCPUs (AMD EPYC).", "levels of the glass in the DFT code, once with HSE06 and twice with dielectric-dependent PBE0, 6 runs (138 atoms): 166 to 280 s each on 16 vCPUs (AMD EPYC, Intel Xeon).", "melt and quench of the insulator on the channel with PET-MAD, 10 runs (315 atoms): 1,705 to 2,707 s each on 16 vCPUs (AMD EPYC).", "r²SCAN relaxation of the stack in the DFT code, 10 runs (405 atoms): 248 to 1,138 s each on 16 vCPUs (AMD EPYC, Intel Xeon)."]}